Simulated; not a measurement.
{"formula": "PbSnF6", "space_group": "R-3", "property": "band gap", "method": {"name": "HSE06, without phonons or spin–orbit coupling, but for the values that name the coupling", "program": "dft", "known_error": "In our tests on ten halides of Tl or Pb, HSE06 without spin–orbit coupling missed the measured gap by 0.3 eV on average, either way."}, "notes": ["The change that spin–orbit coupling makes to the gap is from HSE06 made self-consistent with it.", "In our tests on five halides of Tl or Pb, HSE06's gap with the coupling was 0.4 to 1.0 eV narrower than the measured one.", "Coordinates of k are in the reciprocal axes of the conventional cell."], "caution": "The crystal's structure or ground state is in some doubt; see the notes after the results.", "values": {"band_gap_eV": 5.95, "gap_type": "indirect", "valence_top_at": "zone-boundary point k = (0, 0.5, 1)", "conduction_bottom_at": "zone-boundary point k = (0, 0, 1.5)", "least_direct_gap_eV": 6.22, "least_direct_gap_at": "zone-boundary point k = (0, 0, 1.5)", "band_gap_with_spin_orbit_eV": 5.73, "least_direct_gap_with_spin_orbit_eV": 5.99}, "structure": {"cell": {"a": 5.508, "c": 15.808}, "sites": [["Pb", "3a", 0, 0, 0], ["Sn", "3b", 0, 0, 0.5], ["F", "18f", 0.0435, 0.3753, 0.2399]], "relaxed_in": "r²SCAN", "starting_structure": "a calculated one, made by putting other elements into a structure from the Materials Project or the Crystallography Open Database and relaxing it with the learned potential PET-OMat"}, "ground_state": {"method": "r²SCAN", "program": "dft", "energy_above_hull_meV_per_atom": 16, "band_gap_eV": 5.04, "band_gap_with_spin_orbit_eV": 4.82, "magnetic_order": "none"}, "notes_on_the_results": {"notes": ["The remaining notes are on the crystal's structure and ground state.", "The crystal lies 16 meV per atom above another structure of this formula, one from our own calculations in space group P-1."]}, "run_times": {"this_property": ["HSE06 single point with band energies, 2 runs (8 atoms): 5 s (3×3×3 k-mesh, bands at 2 k-points) and 8 s (50 k-points, bands at 3 k-points) on 16 vCPUs (AMD EPYC).", "HSE06+SOC single point with band energies (8 atoms, 3×3×3 k-mesh, bands at 2 k-points): 35 s on 16 vCPUs (AMD EPYC).", "Together these used 13 vCPU-minutes."]}}